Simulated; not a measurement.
{"formula": "Ba2PdAu", "space_group": "P4/mmm", "property": "Mössbauer parameters", "of": {"nucleus": "197Au"}, "method": {"name": "r²SCAN", "program": "dft", "known_error": "Those of linear gold(I) were 11 to 38% too small, and those of square-planar gold(III) up to 1.9 mm/s off, most of all where the measured one is near zero."}, "notes": ["Spin–orbit coupling is left out, which can move the gradients at and beside Au. In our tests it moved some heavy elements' by next to nothing, and Bi's in Bi₂Se₃ by over half.", "The line was fitted to shifts from −1.47 to +2.45 mm/s, so one outside that range may be further off."], "caution": "The crystal's structure or ground state is in some doubt; see the notes after the results.", "structure": {"cell": {"a": 5.532, "c": 3.954}, "sites": [["Ba", "2e", 0, 0.5, 0.5], ["Pd", "1a", 0, 0, 0], ["Au", "1c", 0.5, 0.5, 0]], "relaxed_in": "r²SCAN", "starting_structure": "a calculated one from the Alexandria database"}, "values": {"sites": {"Au": {"isomer_shift_mm_per_s": null, "quadrupole_splitting_mm_per_s": -0.29, "Vzz_1e21_V_per_m2": -2.71, "asymmetry": 0, "Vzz_axis": "along c"}}}, "ground_state": {"method": "r²SCAN", "program": "dft", "energy_above_hull_meV_per_atom": 42, "magnetic_order": "none"}, "notes_on_the_results": {"notes": ["The parameters are for atoms at rest. Velocities are for the γ ray of 77.3 keV. The splitting has the sign of eQVzz, for the ground level's tabulated quadrupole moment Q of +547 mb (Stone, IAEA, INDC(NDS)-0833, 2021).", "At Au the isomer shift comes out as +7.91 mm/s.", "At Au, a coarser mesh of k-points changes the quadrupole splitting by 0.03 mm/s.", "By Löwdin's projections in the DFT code, Au's d orbitals hold 9.71 electrons, and dxy + dx²−y² − (dxz + dyz)/2 − dz² is 0.00, with z along the axis of Vzz. These counts move charge from anions to cations, so they compare only between sites with like neighbours, and to about 0.03 electron. A positive imbalance makes Vzz more positive, but uneven p orbitals, which aren't counted, often outweigh it.", "The isomer shift is against a source in Pt, from the density at the nucleus by a straight line that is fitted to the measured shifts of 12 sites. It misses those by nearly a fifth of their range, so the shift isn't given as a value.", "The remaining notes are on the crystal's structure and ground state.", "The crystal lies 42 meV per atom above another structure of this formula, one from OQMD in space group P2_1/m."]}, "run_times": {"this_property": ["r²SCAN single point with electric field gradients (4 atoms, 8,000 k-points): 88 s on 4 vCPUs (Intel Xeon).", "r²SCAN single point with electric field gradients on a coarser k-mesh as a check (4 atoms, 3,328 k-points): 1.9 min on 4 vCPUs (Intel Xeon).", "r²SCAN single point (4 atoms, 1,764 k-points): 43 s on 4 vCPUs (Intel Xeon).", "Together these used 16 vCPU-minutes."]}}